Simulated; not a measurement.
{"formula": "Rb2Hg2SnTe4", "space_group": "C2/m", "property": "point defect", "of": {"defect": "Hg on Rb's site"}, "method": {"name": "r²SCAN+rVV10 supercell at one k-point, searched from several starting structures in PBEsol, corrected for its size, and set against HSE06's band edges", "program": "VASP 6.6.1, with our DFT code for the band edges and the permittivity, and pydefect 0.10.1 for the correction"}, "notes": ["Charges from +1 to −1 were calculated, in a supercell of 54 atoms whose images lie 12.1 Å apart. There, at one mean-value k-point, away from Γ, VASP relaxed twelve defect structures with PBEsol, and then, with r²SCAN+rVV10, the best at each charge that the defect held. A relaxation stops, often at its first step in the second functional, once it is predicted to gain under 4 meV more in the first or 8 meV in the second, and that gain is counted. One that runs out of steps may have up to 50 meV left. The size correction (after Kumagai and Oba) uses a static permittivity of 11 to 76 by axis.", "Only the nearest neighbours are listed, so longer bonds may be left out."], "caution": "Some of these results are doubtful; see the notes after them.", "structure": {"cell": {"a": 17.044, "b": 4.646, "c": 8.559, "beta": 109.46}, "sites": [["Rb", "4i", 0.1297, 0, 0.5712], ["Hg", "4i", 0.334, 0, 0.0225], ["Sn", "2a", 0, 0, 0], ["Te", "4i", 0.2006, 0, 0.1894], ["Te", "4i", 0.4922, 0, 0.2533]], "relaxed_in": "r²SCAN+rVV10", "starting_structure": "a calculated one from the Alexandria database"}, "values": {"stable_charges": null, "transition_levels": null, "formation_energy_with_fermi_level_at_valence_band_top_eV": null, "formation_energy_with_fermi_level_in_mid_gap_eV": null}, "ground_state": {"method": "r²SCAN+rVV10", "program": "our DFT code", "energy_above_hull_meV_per_atom": 28, "magnetic_order": "none"}, "notes_on_the_results": {"notes": ["The band edges are HSE06's, by our DFT code, 0.7 eV apart. Aligned by the mean electrostatic potential, HSE06's valence-band top lies 0.16 eV below r²SCAN+rVV10's, and its conduction-band bottom 0.25 eV above r²SCAN+rVV10's, whose gap is 0.34 eV with the supercell's settings. These values leave out spin–orbit coupling, which hardly changes the ground state's gap. Unless it is said below, a deep level stays put while those edges move, so its depth changes by that edge's shift.", "The defect's levels aren't settled, since at a charge of +1 the whole cell rearranged. Started from the same rearrangement, the perfect supercell gains nothing that matters in PBEsol, so the rearrangement is the defect's own, and reaches too far for this cell.", "The study goes on without counting those runs of the defect, so none of the numbers below is settled. As the Fermi level rises through the gap, the defect's charge goes from +1 to −1. (+1/−1) lies 0.21 eV above the valence-band top and 0.54 eV below the conduction-band bottom. It takes more than one electron at once (negative U), and there the charge 0 lies 0.21 eV higher by a hydrogen-like estimate.", "At a charge of +1, it has 4 Te at 2.86 to 3.25 Å, 1 Rb at 3.32 Å and 1 Hg at 4.23 Å, where Rb had 7 Te at 3.74 to 3.84 Å, 3 Hg at 4.05 to 4.25 Å and 1 Rb at 4.18 Å (of which 2 Hg are now 4.36 to 5.47 Å away and 3 Te are now 4.54 to 4.96 Å away), and lies 1.4 Å off the site. At a charge of −1, it has 7 Te at 3.58 to 4.01 Å, 3 Hg at 3.91 to 4.19 Å and 1 Rb at 4.17 Å, where Rb had 7 Te at 3.74 to 3.84 Å, 3 Hg at 4.05 to 4.25 Å and 1 Rb at 4.18 Å.", "Formation energy, not settled: 0.42 eV with the Fermi level in mid-gap (0.37 eV at the valence-band top and 0.04 eV at the conduction-band bottom), under the conditions of growth that favour the defect most, with chemical potentials, counted from the elements at 0 K, of 0.00 eV for Hg and −2.04 eV for Rb, in equilibrium with elemental Hg, solid Rb₂HgSnTe₄ from the Materials Project, solid SnTe from the Materials Project and solid Rb₂Hg₃Te₄ from the Materials Project. Under the conditions that favour it least, it costs 0.18 eV more. These energies put the crystal 28 meV per atom above its competing phases of other formulas, which is within the functional's error, so it is taken as level with them, which narrows the chemical potentials' range or fixes them.", "At a charge of +1 at least one starting structure didn't settle, or rearranged the whole cell, and is left out.", "These further numbers aren't settled. Another state at a charge of +1 isn't counted, since the whole cell rearranged. If it is counted, then by r²SCAN+rVV10's own states, at +1, 0 and −1, (+1/−1) lies 0.32 eV above the valence-band top.", "The remaining notes are on the crystal's structure and ground state.", "In r²SCAN+rVV10, a gap as narrow as this crystal's is often half the real one, or less."], "on_the_method": {"known_error": "This sort of defect wasn't checked systematically, but donors' levels deeper than 0.1 eV were 0.4 eV from measured ones on average, and anion vacancies' 0.6 eV; formation energies were 0.5 eV off for Schottky and Frenkel pairs, nearly all in halides, and a like calculation of neutral oxygen vacancies was 0.8 eV off."}}, "run_times": {"this_property": ["Our DFT code, r²SCAN single point, 2 runs (9 atoms): 14 s (36 k-points) and 34 s (135 k-points) on 4 vCPUs (Intel Xeon).", "Our DFT code, r²SCAN single point with band energies, 2 runs (9 atoms, 80 k-points): 13 s (bands at 63 k-points) and 17 s (bands at 142 k-points) on 16 vCPUs (Intel Xeon).", "Our DFT code, r²SCAN single point with band energies, 2 runs (9 atoms, 80 k-points): 36 s (bands at 4 k-points) and 46 s (bands at 30 k-points) on 4 vCPUs (Intel Xeon).", "Our DFT code, HSE06 single point with band energies (9 atoms, 72 k-points, bands at 7 k-points): 3.4 min on 32 vCPUs (Intel Xeon).", "Our DFT code, r²SCAN DFPT Γ-point phonons, permittivity and Born charges with their ground state (9 atoms, 80 k-points, 640-point k-mesh for the density and further k-points of its own for the field's response): 5.3 min on 16 vCPUs (Intel Xeon).", "Our DFT code, r²SCAN DFPT Γ-point phonons with their ground state (9 atoms, 288 k-points): 3.2 min on 16 vCPUs (Intel Xeon).", "pydefect, finite-size charge corrections, 12 runs: 2 to 3 s each on 4 vCPUs (AMD EPYC), summing to 29 s.", "Its runs, timed or not, include those on the perfect crystal, and any on an element, but not those behind its hull of competing phases."]}}